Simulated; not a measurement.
{"formula": "La6Sb4O12Se3", "space_group": "Fd-3m", "property": "spin–orbit splittings at the band edges", "method": {"name": "r²SCAN with spin–orbit coupling", "program": "dft", "known_error": "In our tests on 11 semiconductors with no atom heavier than tellurium, r²SCAN's split-off energies were typically 5% under the measured ones (in Carrier and Wei, arXiv:cond-mat/0403409), while its gaps are usually too narrow, and its spin splittings have had only one test against measurement (Sakano et al., arXiv:1205.3005)."}, "notes": ["The bands, and so the gap, were made self-consistent with spin–orbit coupling, with no atom moved.", "The crystal has an inversion, which with time reversal keeps every level twofold, so no band's spins are split.", "The remaining notes are on the crystal's structure and ground state.", "The gap in r²SCAN is typically 20 to 30% too narrow, by our tests."], "structure": {"origin_choice": 2, "cell": {"a": 15.487}, "sites": [["La", "48f", 0.3247, 0.125, 0.125], ["Sb", "32e", 0.2856, 0.2856, 0.2856], ["O", "96g", 0.0317, 0.0317, 0.8444], ["Se", "8a", 0.125, 0.125, 0.125], ["Se", "16d", 0.5, 0.5, 0.5]], "relaxed_in": "r²SCAN", "starting_structure": "a guess, made by putting other elements into another crystal's structure, and relaxing or resizing it with learned potentials"}, "values": {"r²SCAN_gap_without_the_coupling_eV": 1.41, "r²SCAN_gap_with_the_coupling_eV": 1.37, "valence_top_at": "Γ", "conduction_bottom_at": "Γ", "valence_spin_splitting_meV": 0, "valence_spin_splitting_coefficient_α_eV_Å": 0, "conduction_spin_splitting_meV": 0, "conduction_spin_splitting_coefficient_α_eV_Å": 0}, "ground_state": {"method": "r²SCAN", "program": "dft", "energy_above_hull_meV_per_atom": 0, "magnetic_order": "none"}, "notes_on_the_results": {"notes": ["Without the coupling, neither edge is a threefold level that lies clear of the other bands, so no split-off energy is given."]}, "run_times": {"this_property": ["r²SCAN+SOC single point with band energies (50 atoms, 16 k-points, with a search for the band edges over many further k-points): 55 s on 16 vCPUs (AMD EPYC)."]}}